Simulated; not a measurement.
{"formula": "BiSe2", "space_group": "C2/m", "property": "orbital make-up of the electronic states", "method": {"name": "r²SCAN+rVV10, with Löwdin's projections of the states", "program": "our DFT code", "known_error": "In our tests on 61 crystals, our DFT code and VASP agreed within 0.05 eV on a centre and 1 point on a share nine times in ten, but another choice of orbitals often changes a share by 10 to 60% of itself, and typically moves a centre by 0.1 eV, or by 0.3 for an early metal's d and 0.7 for a metal's p."}, "notes": ["Our DFT code projects the states on free atoms' orbitals, made orthogonal by Löwdin's method, and our own script averages over energy, so counts and shares are approximate.", "A shell's centre is the mean energy of the middle 80% of its filled states, over all its element's atoms, and its marks are the means around their 10% and 90% points. Its count includes its share of the bonds, so a formally empty shell has one too.", "Energies are from the valence-band top, and states are counted down to −17 eV. A shell may have gaps between its marks, so its centre is a mean and needn't be a level. Weight in a distant band can pull a mark far out, and the centre too.", "The shares of the highest filled and the lowest empty state are means over any states that are degenerate with them. Those within 0.3 eV can differ, since a flatter band nearby can outweigh that state.", "The rest of the states lies in shells that aren't named, such as most elements' outer s, or in no orbital, as between the atoms.", "These states are calculated without spin–orbit coupling, which would split Bi 6p and Se 4p, and could mix or swap the make-up of the band edges.", "The remaining notes are on the crystal's structure and ground state.", "A crystal with this formula and space group has been made, but this one began from another, predicted structure, and needn't have the same arrangement of atoms.", "The ground state's two gaps alone don't show whether spin–orbit coupling has inverted the bands.", "Without spin–orbit coupling, the gap in r²SCAN+rVV10 of a compound of Pb, Bi or Po can be far wider than the real one, as it is in PbTe and Bi₂Te₃.", "With spin–orbit coupling a gap in r²SCAN+rVV10 is usually too narrow, unless the bands are inverted, so it needn't be nearer the real one than the gap without."], "caution": "The crystal's structure or ground state is in some doubt; see the notes after the results.", "structure": {"cell": {"a": 10.944, "b": 4.174, "c": 9.276, "beta": 127.7}, "sites": [["Bi", "4i", 0.0419, 0, 0.3251], ["Se", "4i", 0.3126, 0, 0.3795], ["Se", "4i", 0.4181, 0, 0.0426]], "relaxed_in": "r²SCAN+rVV10", "starting_structure": "a calculated one from the Alexandria database"}, "values": {"filled_shells": {"Bi 6s": {"electrons_per_atom": 1.9, "centre_eV": -10.44, "lower_mark_eV": -13.5, "upper_mark_eV": -4.6}, "Bi 6p": {"electrons_per_atom": 2.4, "centre_eV": null, "lower_mark_eV": null, "upper_mark_eV": -1.5}, "Se 4p": {"electrons_per_atom": 4.4, "centre_eV": -2.54, "lower_mark_eV": -5.7, "upper_mark_eV": -0.6}}, "shares_within_0.3_eV_of_the_valence_band_top_percent": {"Se 4p": 86, "Bi 6s": 6, "Bi 6p": 6, "the rest": 2}, "shares_within_0.3_eV_of_the_conduction_band_bottom_percent": {"Se 4p": 42, "Bi 6p": 40, "Bi 6s": 5, "the rest": 13}, "shares_of_the_highest_filled_state_percent": {"Se 4p": 87, "Bi 6s": 10, "Bi 6p": 2, "the rest": 1}, "shares_of_the_lowest_empty_state_percent": {"Bi 6p": 46, "Se 4p": 34, "Bi 6s": 4, "the rest": 16}}, "ground_state": {"method": "r²SCAN+rVV10", "program": "our DFT code", "energy_above_hull_meV_per_atom": 41, "magnetic_order": "none"}, "notes_on_the_results": {"notes": ["Part of Bi 6p lies far down, among the s bands, which pull its lower mark down to −10.6 eV, and can pull its centre too, which comes out at −3.78 eV, so neither is given as a value.", "The remaining notes are on the crystal's structure and ground state.", "Another structure of this formula, one from the Materials Project in space group C2/m too but with its atoms arranged differently, lies 26 meV per atom below the crystal."]}, "run_times": {"this_property": ["Our DFT code, r²SCAN+rVV10 single point with density of states (6 atoms, 8×8×8 k-mesh, 15×15×15 k-mesh for the density of states): 85 s on 16 vCPUs (Intel Xeon)."]}}